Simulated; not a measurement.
{"formula": "CaRh4Si2", "space_group": "P4_2/mnm", "property": "optical response and colour of a metal", "method": {"name": "r²SCAN", "program": "dft", "known_error": "In our tests on 21 metals, its reflectance near 633 nm missed the measured one by 4 percentage points in the median, but by 19 to 28 in copper, TiN and AuAl₂, and in an earlier test by 38 in VN."}, "notes": ["The spectrum is that of independent particles, without local fields or spin–orbit coupling. The free electrons' damping isn't calculated, but taken as 0.1 eV. The transitions between bands are smeared by 0.1 eV, and their lifetimes, which would smooth peaks and dips, are left out.", "A reflectance is a flat surface's at normal incidence, and the colour is that of its mirror reflection in daylight. They and ε are means over polarisations. The film is free-standing and has that mean ε, and the sunlight is AM1.5G. The sphere is far smaller than the wavelength, and a value for a range is a mean over photon energy. The dip is the lowest clear local minimum from 390 to 750 nm, and its place is only rough.", "The lowest plasmon is taken as the first energy at which ε₁ rises through zero with an ε₂ under 2, or under 5 if that zero is sharp. The strongest peak of energy loss can lie far higher. Over 8 eV ε₁ often grazes zero, so the plasmon can be many eV wide, and another zero could have counted. Its energy hasn't been tested against measurement."], "values": {"unscreened_plasma_energy_of_free_electrons_eV": 3.58, "least_unscreened_plasma_energy_over_polarisations_eV": 2.64, "polarisation_of_plasmon_and_onset": "along c", "lowest_plasmon_eV": 16.35, "interband_onset_eV": null, "reflectance_percent": {"450 nm": 61, "550 nm": 58, "633 nm": 56, "650 nm": 56}, "permittivity_at_633_nm": {"ε1": 2.2, "ε2": 24}, "dip_in_reflectance": {"wavelength_nm": 600, "reflectance_percent": 56}, "interband_ε2": {"0.5 eV": 63, "0.75 eV": 41, "1 eV": 39, "1.25 eV": 28, "1.5 eV": 26, "2 eV": 24, "3 eV": 13, "5 eV": 5.0}, "colour_CIELAB": {"L*": 81, "a*": -1, "b*": -3, "C*": 3}, "sunlight_absorbed_by_an_opaque_piece_percent": 39, "daylight_through_a_10_nm_film_percent": 17, "width_of_hyperbolic_range_eV": 0.0, "absorption_of_a_small_sphere_in_water_um2_per_um3": {"400 to 700 nm": 13, "700 to 1350 nm": 4.7}, "mean_interband_ε2_from_800_to_2500_nm": 37}, "structure": {"cell": {"a": 7.594, "c": 3.749}, "sites": [["Ca", "2a", 0, 0, 0], ["Rh", "8i", 0.1659, 0.5738, 0], ["Si", "4f", 0.2706, 0.2706, 0]], "relaxed_in": "r²SCAN", "starting_structure": "a calculated one from the Alexandria database"}, "ground_state": {"method": "r²SCAN", "program": "dft", "energy_above_hull_meV_per_atom": 92, "magnetic_order": "none"}, "notes_on_the_results": {"notes": ["The free electrons' plasma energy is 3.58 eV (2.6 across c and 4.9 along c). The plasmon is given for light polarised along c, where the crystal conducts best. That polarisation's ε₁ first rises through zero at 6.18 eV, but with an ε₂ of 4.1 that is too damped to count as a plasmon. With such a loss a zero counts only if its width is under a fifth of its energy, and this one's width is 4.18 eV. The lowest zero that is sharp, or has little loss, is the plasmon at 16.35 eV.", "For light polarised along c, the ε₂ of the transitions between bands is already over 1 at 0.3 eV, the lowest energy that is looked at, so no onset is given. A clear window, in which it stays under 1 just above the plasmon, is looked for only where the plasmon lies under 5 eV.", "At 633 nm, by axis, ε is 5.9 + 26i across c and −5.1 + 19i along c. Depending on the polarisation, it reflects 55% across c and 59% along c, a contrast of 4 points.", "The absorption of a small sphere of it in water has no strong, clear peak between 0.5 and 5 eV, but rises to 84 μm² per μm³ by 5 eV. The sphere's plasmon needs ε₁ near −3.5 and a small ε₂.", "From 0.62 eV to 2.30 eV, ε₁ is negative for one polarisation and positive for another, and that is the widest of several such stretches. But to count as hyperbolic it has to be larger in size than ε₂ in both, and no such range is 0.05 eV wide. Within that stretch it comes nearest at 0.80 eV, where ε is 13 + 43i across c and −40 + 46i along c."]}, "run_times": {"this_property": ["r²SCAN single point with independent-particle optics (14 atoms, 256 k-points, 204 bands, k·p interpolation between the k-points): 82 s on 4 vCPUs (AMD EPYC)."]}}